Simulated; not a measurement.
{"formula": "Na3SrEu2Bi3", "space_group": "Amm2", "property": "effective masses", "method": {"name": "r²SCAN+rVV10 without spin–orbit coupling or phonons, as the bare bands' conductivity masses, averaged over each edge's carriers at 300 K", "program": "The DFT code and BoltzTraP2 26.3.1", "known_error": "We have no test on magnets or on bands as narrow as its holes', whose masses depend strongly on the functional, and whose real carriers often hop as small polarons."}, "notes": ["A carrier's mass is the harmonic mean over directions.", "The distance to the next band is the least at one k-point, among the states within 0.1 eV of the edge.", "The moments are held in their order, which a real crystal may have lost at 300 K. Another order, even of nearly the same energy, can halve or double a heavy mass.", "Values are capped at 50 mₑ. A heavier mass is only rough, and the interpolation's noise can make it far too light.", "r²SCAN+rVV10 puts europium's filled 4f states too high, so the holes here may be theirs where a real crystal's aren't.", "The remaining notes are on the crystal's structure and ground state.", "r²SCAN can make the volume of a compound of divalent Eu 5% too small.", "r²SCAN puts europium's filled 4f states too high, so the real gap may be much wider than r²SCAN's.", "The ground state's two gaps alone don't show whether spin–orbit coupling has inverted the bands.", "With spin–orbit coupling a gap in r²SCAN+rVV10 is usually too narrow, unless the bands are inverted, so it needn't be nearer the real one than the gap without.", "r²SCAN+rVV10 can choose the wrong magnetic order, or give one to a crystal that really has none."], "caution": "Some of these results are doubtful; see the notes after them.", "values": {"electron_mass_mₑ": 0.13, "electron_masses_by_direction_mₑ": {"along a": 0.077, "along b": 0.17, "along c": 0.2}, "electron_density_of_states_mass_mₑ": 0.12, "effective_density_of_conduction_states_at_300_K_per_cm3": 1.1e+18, "distance_to_the_next_conduction_band_of_its_spin_eV": 0.32, "hole_mass_mₑ": 22, "hole_masses_by_direction_mₑ": {"along a": 11, "along c": 32, "along b": "over 50"}, "hole_density_of_states_mass_mₑ": 10, "effective_density_of_valence_states_at_300_K_per_cm3": 8.4e+20, "distance_to_the_next_valence_band_of_its_spin_eV": 0.0}, "structure": {"cell": {"a": 4.893, "b": 14.349, "c": 8.219}, "sites": [["Na", "2a", 0, 0, 0], ["Na", "4d", 0, 0.1205, 0.3627], ["Sr", "2b", 0.5, 0, 0.6634], ["Eu", "4e", 0.5, 0.2091, 0.0348], ["Bi", "2b", 0.5, 0, 0.238], ["Bi", "4d", 0, 0.1687, 0.7439]], "relaxed_in": "r²SCAN+rVV10", "starting_structure": "a calculated one from the Open Quantum Materials Database"}, "ground_state": {"method": "r²SCAN+rVV10", "program": "dft", "energy_above_hull_meV_per_atom": 2, "magnetic_order": "antiferromagnetic"}, "notes_on_the_results": {"notes": ["Spin–orbit coupling, which is left out, takes much of r²SCAN+rVV10's gap, so the real masses may be far from these, and even several times lighter.", "Holes: 10.6 mₑ along a, 31.7 along c and 84 along b, with a harmonic mean of 21.8. Their density-of-states mass, with all bands and valleys, is 10.4 mₑ. At the edge's own wavevector, the next band of its spin lies 0.04 eV lower. Among the states within 0.1 eV of the edge, that vertical distance falls to zero.", "The gap of these bands, 0.20 eV, is well under HSE06's, 0.82, so a light band's mass is probably too light.", "The magnetic cell is twice as large as the crystal's primitive cell. That folds the bands, so the next band can be the same one, brought from another wavevector."]}, "run_times": {"this_property": ["r²SCAN+rVV10 single point with band energies, 6 runs (18 atoms, 160 k-points, spin-polarised): from 73 s (bands at 35 k-points) to 4.8 min (bands at 320 k-points) on 16 vCPUs, summing to 16 min.", "BoltzTraP2, band interpolation and Boltzmann transport (18 atoms, 36 bands, 178 irreducible k-points): 16 s on 4 vCPUs (Intel Xeon).", "Together these used 4.2 vCPU-hours."]}}